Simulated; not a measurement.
{"formula": "YV2Ge2", "space_group": "I4/mmm", "property": "orbital make-up of the electronic states", "method": {"name": "r²SCAN, with Löwdin's projections of the states", "program": "our DFT code", "known_error": "In our tests on 61 crystals, our DFT code and VASP agreed within 0.05 eV on a centre and 1 point on a share nine times in ten, but another choice of orbitals often changes a share by 10 to 60% of itself, and typically moves a centre by 0.1 eV, or by 0.3 for an early metal's d and 0.7 for a metal's p."}, "notes": ["Our DFT code projects the states on free atoms' orbitals, made orthogonal by Löwdin's method, and our own script averages over energy, so counts and shares are approximate.", "A shell's centre is the mean energy of the middle 80% of its filled states, over all its element's atoms, and its marks are the means around their 10% and 90% points. Its count includes its share of the bonds, so a formally empty shell has one too.", "Energies are from the Fermi level, and states are counted down to −17 eV. A shell may have gaps between its marks, so its centre is a mean and needn't be a level. Weight in a distant band can pull a mark far out, and the centre too.", "Densities of states are of both spins, and are converged to about 5%, except beside narrow peaks and in dips. Those at the Fermi level are averaged over about 0.1 eV, so beside a steep edge they take in its tail.", "The rest of the states lies in shells that aren't named, such as most elements' outer s, or in no orbital, as between the atoms. Most metals' empty p shells aren't projected on, so their neighbours' counts and shares take in part of that weight.", "The d shell of Y is wide enough to take in part of the neighbours' states, so its weight in the filled states and at the Fermi level can be too high."], "caution": "The crystal's structure or ground state is in some doubt; see the notes after the results.", "values": {"filled_shells": {"Y 4d": {"electrons_per_atom": 2.2, "centre_eV": -2.68, "lower_mark_eV": -8.3, "upper_mark_eV": -0.6}, "V 3d": {"electrons_per_atom": 3.9, "centre_eV": -1.59, "lower_mark_eV": -3.8, "upper_mark_eV": -0.5}, "Ge 4s": {"electrons_per_atom": 1.3, "centre_eV": -9.3, "lower_mark_eV": -10.8, "upper_mark_eV": -6.4}, "Ge 4p": {"electrons_per_atom": 3.1, "centre_eV": -3.16, "lower_mark_eV": -5.7, "upper_mark_eV": -1.3}}, "states_at_the_fermi_level_per_eV_per_atom": 0.42, "mean_states_per_eV_per_atom_in_ranges_from_the_fermi_level": {"−1.5 to 0 eV": 0.78, "−0.3 to 0 eV": 0.29, "0 to 0.3 eV": 0.52, "0 to 1.5 eV": 0.78}, "shares_at_the_fermi_level_percent": {"V 3d": 62, "Y 4d": 26, "Ge 4p": 6, "the rest": 5}, "states_at_the_fermi_level_per_eV_per_atom_of_its_element": {"Y 4d": 0.54, "V 3d": 0.65, "Ge 4s": 0.003, "Ge 4p": 0.065}}, "structure": {"cell": {"a": 3.91, "c": 11.496}, "sites": [["Y", "2a", 0, 0, 0], ["V", "4d", 0, 0.5, 0.25], ["Ge", "4e", 0, 0, 0.3907]], "relaxed_in": "r²SCAN", "starting_structure": "a calculated one from the Alexandria database"}, "ground_state": {"method": "r²SCAN", "program": "our DFT code", "energy_above_hull_meV_per_atom": 15, "magnetic_order": "antiferromagnetic"}, "notes_on_the_results": {"notes": ["Within 1.5 eV of the Fermi level the density of states, per eV and atom and averaged over about 0.1 eV, is highest (1.86) at the upper end of that range. Within 1.5 eV of the Fermi level it is lowest (0.24) at −0.25 eV.", "The remaining notes are on the crystal's structure and ground state.", "Only some starts reach its moments, and DFT often gives such a metal moments that the real one lacks, so this one's may not be real."]}, "run_times": {"this_property": ["Our DFT code, r²SCAN single point with density of states (5 atoms, 10×10×10 k-mesh, 18×18×18 k-mesh for the density of states, spin-polarised): 36 s on 16 vCPUs (AMD EPYC)."]}}